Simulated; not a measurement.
{"formula": "CuB4O7", "space_group": "Cmcm", "property": "electronic permittivity and Born charges", "method": {"name": "HSE06 perturbation theory, with the ions held, on the structure from r²SCAN, in its magnetic order and averaged over that order's domains", "program": "dft", "known_error": "In our tests of HSE06 on 15 magnetic insulators, beside four in which it gave no value or didn't finish, the electronic permittivity was typically 6% from the measured one, and no crystal's mean error was much over 10%, except in two compounds of Eu, whose values were 20 and 51% too high."}, "notes": ["The indices and the reflectance, at normal incidence, hold well below the gap and above the vibrations, and the polarisability is by Clausius and Mossotti's relation. A single permittivity is a mean over directions, and the single index and the reflectance follow from the mean electronic permittivity. The principal indices are listed lowest first, and the birefringence is their spread.", "Tensors have x along a and y in the plane of a and b, and a Born tensor is that of the atom at its site's listed position, with a row for each direction of the field. An element's sites are numbered in the structure's order.", "The structure's stability wasn't tested in HSE06.", "The remaining notes are on the crystal's structure and ground state.", "r²SCAN can choose the wrong magnetic order, or give one to a crystal that really has none."], "caution": "The crystal's structure or ground state is in some doubt; see the notes after the results.", "structure": {"cell": {"a": 10.8, "b": 6.477, "c": 5.107}, "sites": [["Cu", "4c", 0, 0.2207, 0.25], ["B", "8e", 0.2031, 0, 0], ["B", "8g", 0.1138, 0.6869, 0.25], ["O", "4c", 0, 0.576, 0.25], ["O", "8g", 0.2205, 0.5226, 0.25], ["O", "16h", 0.1269, 0.1833, 0.5202]], "relaxed_in": "r²SCAN", "starting_structure": "a calculated one from the Materials Project"}, "values": {"electronic_permittivity": 3.23, "refractive_index": 1.8, "principal_refractive_indices": [1.75, 1.803, 1.837], "birefringence": 0.087, "reflectance_below_the_gap": 0.081, "electronic_polarisability_Å3_per_formula_unit": 9.09, "electronic_permittivity_tensor": [[3.25, 0, 0], [0, 3.06, 0], [0, 0, 3.37]], "born_charges_e": [{"site": "Cu", "mean": 2.14, "tensor": [[2.27, 0, 0], [0, 1.72, 0], [0, 0, 2.43]]}, {"site": "B1", "mean": 2.51, "tensor": [[2.32, 0, 0], [0, 2.62, 0.2], [0, 0.08, 2.58]]}, {"site": "B2", "mean": 2.58, "tensor": [[2.65, -0.24, 0], [-0.02, 2.57, 0], [0, 0, 2.53]]}, {"site": "O1", "mean": -1.75, "tensor": [[-2.36, 0, 0], [0, -1.76, 0], [0, 0, -1.14]]}, {"site": "O2", "mean": -1.81, "tensor": [[-1.93, 0.61, 0], [0.52, -1.42, 0], [0, 0, -2.09]]}, {"site": "O3", "mean": -1.74, "tensor": [[-1.5, 0.36, -0.14], [0.44, -1.87, -0.35], [-0.08, -0.45, -1.83]]}]}, "ground_state": {"method": "r²SCAN", "program": "dft", "energy_above_hull_meV_per_atom": 25, "magnetic_order": "antiferromagnetic"}, "notes_on_the_results": {"notes": ["The remaining notes are on the crystal's structure and ground state.", "Without a U, the gap in r²SCAN of a compound with moments on an open d shell can be several times too narrow."]}, "run_times": {"this_property": ["HSE06 single point (48 atoms, 18 k-points, spin-polarised): 48 s on 16 vCPUs (AMD EPYC).", "HSE06 DFPT permittivity and Born charges with their ground state (48 atoms, 18 k-points, spin-polarised): 27 min on 32 vCPUs (AMD EPYC).", "Together these used 14 vCPU-hours."]}}